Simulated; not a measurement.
{"formula": "GaS2BrO8", "space_group": "C2/m", "property": "band gap", "method": {"name": "HSE06, without phonons or spin–orbit coupling, but for the values that name the coupling", "program": "dft", "known_error": "In our tests on 31 oxides and halides of Zn, Cd, Ga, In, Ge, Sn or Sb, HSE06's gap was nearly always narrower than the measured one, by 0.55 eV on average."}, "notes": ["Coordinates of k are in the reciprocal axes of the conventional cell."], "structure": {"cell": {"a": 8.694, "b": 5.078, "c": 8.291, "beta": 103.82}, "sites": [["Ga", "2a", 0, 0, 0], ["S", "4i", 0.3046, 0, 0.8045], ["Br", "2c", 0, 0, 0.5], ["O", "4i", 0.1864, 0, 0.9036], ["O", "4i", 0.2354, 0, 0.6224], ["O", "8j", 0.0944, 0.264, 0.1606]], "relaxed_in": "r²SCAN", "starting_structure": "a calculated one from the Alexandria database"}, "values": {"band_gap_eV": 3.99, "gap_type": "direct", "valence_top_at": "zone-boundary point k = (1, 0, −0.5)", "conduction_bottom_at": "zone-boundary point k = (1, 0, −0.5)", "least_direct_gap_eV": 3.99, "band_gap_with_spin_orbit_eV": 3.97}, "ground_state": {"method": "r²SCAN", "program": "dft", "energy_above_hull_meV_per_atom": 56, "band_gap_eV": 2.79, "magnetic_order": "none"}, "notes_on_the_results": {"notes": ["The gap with spin–orbit coupling is HSE06's, less the 0.02 eV that the coupling takes from the gap in r²SCAN on this structure."]}, "run_times": {"this_property": ["HSE06 single point with band energies (12 atoms, 63 k-points, bands at 9 k-points): 16 s on 16 vCPUs (Intel Xeon).", "r²SCAN+SOC single point with band energies (12 atoms, 63 k-points, with a search for the band edges over many further k-points): 14 s on 16 vCPUs (Intel Xeon).", "Together these used 8.0 vCPU-minutes.", "Of these, the runs added for a study of the band edges with spin–orbit coupling (methods run: r²SCAN+SOC) used 3.7 vCPU-minutes.", "A calculation may also rest on runs that weren't added for it."]}}